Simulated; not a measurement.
{"formula": "Cs3MnH5", "space_group": "I4/mcm", "property": "magnetic ordering temperature, exchange couplings and magnons", "method": {"name": "r²SCAN fit to collinear orders' energies, with a classical Monte Carlo", "program": "The DFT code and UppASD 6.0.2", "known_error": "On insulators in our tests, it came within a quarter of the measured ordering temperature for 8 of 17, and was mostly too high."}, "notes": ["The couplings are from the energies of collinear orders, with the relaxed crystal held. 11 runs were made, in cells of up to 36 atoms. The k-meshes have 15 to 27 points.", "The magnons are from linear spin-wave theory without anisotropy.", "The Curie–Weiss temperature is much rougher than an ordering temperature, and can have the wrong sign where couplings compete.", "A coupling's neighbours are the number of such pairs that an atom of its first site has, on average.", "With the same couplings, quantum spins S would have mean-field and Curie–Weiss temperatures (S + 1)/S times as large as these classical ones.", "For Cr, Mn, Fe and Ni, r²SCAN's couplings are about 1.2 to 2.2 times too strong (judging by Alaei et al., arXiv:2504.15764). Classical spins order too low, which partly hides that in the temperature.", "The remaining notes are on the crystal's structure and ground state.", "r²SCAN can choose the wrong magnetic order, or give one to a crystal that really has none."], "caution": "Some of these results are doubtful; see the notes after them.", "values": {"neel_temperature_K": 9.2, "mean_field_temperature_K": 14, "curie_weiss_temperature_K": -37, "model_keeps_the_order": true, "magnon_bandwidth_meV": 1.9, "fastest_magnon_speed_km_per_s": 1.2, "mean_spins_with_what_they_induce_μB": {"Mn": 5.0}, "chief_couplings": [{"pair": "Mn–Mn", "distance_Å": 5.89, "neighbours": 4, "spins": "opposed", "J_meV": -1.06}, {"pair": "Mn–Mn", "distance_Å": 6.28, "neighbours": 2, "spins": "parallel", "J_meV": -0.51}, {"pair": "Mn–Mn", "distance_Å": 8.33, "neighbours": 4, "spins": "parallel", "J_meV": -0.48}, {"pair": "Mn–Mn", "distance_Å": 8.61, "neighbours": 8, "spins": "opposed", "J_meV": -0.3}]}, "structure": {"cell": {"a": 8.33, "c": 12.57}, "sites": [["Cs", "4a", 0, 0, 0.25], ["Cs", "8h", 0.1806, 0.6806, 0], ["Mn", "4b", 0, 0.5, 0.25], ["H", "4c", 0, 0, 0], ["H", "16l", 0.1202, 0.6202, 0.3346]], "relaxed_in": "r²SCAN", "starting_structure": "a calculated one from the Materials Project"}, "ground_state": {"method": "r²SCAN", "program": "dft", "energy_above_hull_meV_per_atom": 0, "magnetic_order": "antiferromagnetic"}, "notes_on_the_results": {"notes": ["They are fitted to E = −Σ J e·e over pairs of unit vectors, so a positive J favours parallel spins. There are 4 couplings, out to 8.6 Å, which take in those of longer bonds. The fit misses the energies by 0.02 meV per spin, where those energies span 6.7 meV per spin.", "All of one atom's couplings add up to: Mn +3.74 meV. In such a sum each counts as positive where it favours this order. In the model, parallel spins lie 6.7 meV per spin above this order, with the structure held.", "In the model this order is stable against every small turn, so no spiral, canting or other order lies lower.", "Couplings that oppose this order cancel 44% of those that favour it. The Monte Carlo's figure is sensitive to errors in that share.", "The remaining notes are on the crystal's structure and ground state.", "Without a U, the gap in r²SCAN of a compound with moments on an open d shell can be several times too narrow."]}, "run_times": {"this_property": ["r²SCAN single point, 9 runs (36 atoms, spin-polarised): from 9 s to 20 s (both of those: 18 k-points) on 16 vCPUs (AMD EPYC), summing to 1.7 min.", "r²SCAN single point, 2 runs (18 atoms, 3×3×3 k-mesh, spin-polarised): 15 to 20 s each on 4 vCPUs (AMD EPYC).", "UppASD, classical Heisenberg Monte Carlo temperature scan with the model's ground state and spin waves (4 spins and 36 couplings per cell, supercells of some thousands of spins): 19 s on 16 vCPUs (AMD EPYC).", "Together these used 34 vCPU-minutes."]}}